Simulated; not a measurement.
{"formula": "Y3Ni4", "space_group": "Cmcm", "property": "plasma frequency and Fermi velocity", "method": {"name": "r²SCAN", "program": "The DFT code and BoltzTraP2 26.3.1", "known_error": "In our tests on 28 metals, its plasma frequencies missed the measured ones by 13% in the median and were mostly too high, most of all in the magnets Fe and FeSn, at 1.7 and 2.6 times the measured."}, "notes": ["BoltzTraP2 interpolated the bands from 7260 irreducible k-points. The sums over the Fermi surface are at 300 K, without spin–orbit coupling. The plasma frequency is Drude's, unscreened. All electrons are taken to have one mean free path λ, which isn't calculated. Correlations that make electrons heavier are left out."], "caution": "The crystal's structure or ground state is in some doubt; see the notes after the results.", "values": {"plasma_frequency_eV": 2.48, "rms_fermi_velocity_1e5_m_per_s": 2.49, "resistivity_times_mean_free_path_1e-16_ohm_m2": 21.5, "lowest_plasma_frequency_eV": 1.49, "highest_plasma_frequency_eV": 3.33, "resistivity_times_mean_free_path_along_best_axis_1e-16_ohm_m2": 12.4, "resistivity_times_mean_free_path_along_worst_axis_1e-16_ohm_m2": 53.8}, "structure": {"cell": {"a": 4.042, "b": 9.716, "c": 12.934}, "sites": [["Y", "4c", 0, 0.0022, 0.25], ["Y", "8f", 0, 0.2848, 0.1023], ["Ni", "4a", 0, 0, 0], ["Ni", "4c", 0, 0.7048, 0.25], ["Ni", "8f", 0, 0.429, 0.5847]], "relaxed_in": "r²SCAN", "starting_structure": "a calculated one from the Alexandria database"}, "ground_state": {"method": "r²SCAN", "program": "dft", "energy_above_hull_meV_per_atom": 24, "magnetic_order": "none"}, "notes_on_the_results": {"notes": ["The plasma frequency is 3.33 eV along a, 2.25 along b and 1.49 along c, with a root mean square of 2.48. On their own k-mesh, these sums have 0.69 states per eV and atom at the Fermi level.", "The resistivity times λ is 12.4 × 10⁻¹⁶ Ω m² along a, 24.5 along b and 53.8 along c, with a harmonic mean of 21.5.", "The remaining notes are on the crystal's structure and ground state.", "Another structure of this formula, one built by analogy with a form of Y₃Co₄, in space group Immm, lies 15 meV per atom below the crystal."]}, "run_times": {"this_property": ["r²SCAN single point with band energies, 37 runs (14 atoms, 160 k-points): from 11 s (bands at 60 k-points) to 48 s (bands at 320 k-points) on 16 vCPUs (AMD EPYC), summing to 17 min.", "BoltzTraP2, band interpolation and Boltzmann transport, 5 runs (14 atoms, 9 bands): from 4 s (60 irreducible k-points) to 53 s (2,610 irreducible k-points) on 4 vCPUs (AMD EPYC), summing to 76 s.", "BoltzTraP2, band interpolation and Boltzmann transport (14 atoms, 9 bands, 7,260 irreducible k-points): 3.7 min on 32 vCPUs (AMD EPYC).", "Together these used 6.5 vCPU-hours."]}}